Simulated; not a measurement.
{"material": "Ni(001) on Si₂N₂O(010) (sinoite structure)", "family": "metal films on covalent crystals", "design": {"metal": "Ni(001)", "substrate": "Si2N2O(010)"}, "interface": "Ni(001) on Si₂N₂O(010) (sinoite structure)", "metal_structure": "fcc", "model": "A clean film on a clean face, at 0 K. It is strained to a common cell with at least six of its atoms to a layer, and never to a smaller one or a multiple of that, even where the two lattices match, so it usually meets the face at many different sites. The work of adhesion is the work to part them, or twice the metal's surface energy if that is less. The contact angle follows from it by the Young–Dupré equation.", "method": "r²SCAN+rVV10 with PAW at 450 eV, in the DFT code. The learned potential PET-MAD searched for the face's reconstruction and the film's placing, and DFT relaxed the lowest that it found, with the ceramic's lower half held and the film's outer layers rigid. There is no dipole correction. Each material's crystal and surface energy, and an insulator's band edges, were calculated once beforehand, and aren't among this design's timed runs.", "check_against_measurements": {"summary": "This method failed its check. The work of adhesion was compared with published wetting, mostly read at second hand. Nearly all is of liquid drops, whose works were divided by 0.78, the median ratio of the liquids' measured tensions to the calculated surface energies. On 27 pairs, changes were 0.65 J/m² off, where 0.45 was allowed and predicting none gives 0.61, and the values were 0.7 J/m² too high on average, perhaps because the measured faces were oxidised. Changes of metal on one crystal were 0.44 off, against 0.70, and changes of crystal 0.92, against 0.36. The angle was not scored, and the height and the barrier are unchecked. Only six of the listed crystals were compared, and no film of Sb, Bi or a compound.", "properties": {}}, "warnings": ["The pair was screened for reactions by a potential with no spin, which can miss this metal's."], "work_of_adhesion_J_per_m2": 2.62, "work_to_part_J_per_m2": 2.62, "work_to_part_before_sides_relax_J_per_m2": 3.98, "work_to_part_by_PET_MAD_J_per_m2": 2.23, "given_back_as_sides_relax_J_per_m2": {"film": 0.19, "ceramic": 1.18}, "contact_angle_degrees": 96, "metal_surface_energy_J_per_m2": 2.91, "ceramic_surface_energy_mean_of_both_faces_J_per_m2": 2.42, "first_layer_above_highest_ceramic_atom_angstrom": 1.6, "first_layer_to_nearest_ceramic_atom": {"Ni–N": {"least_angstrom": 1.9, "mean_angstrom": 2.59, "film_atoms": 14, "film_atoms_near_the_least": 7, "near_means_within_angstrom": 0.35}, "Ni–Si": {"least_angstrom": 2.2, "mean_angstrom": 2.63, "film_atoms": 14, "film_atoms_near_the_least": 5, "near_means_within_angstrom": 0.35}, "Ni–O": {"least_angstrom": 2.06, "mean_angstrom": 3.05, "film_atoms": 14, "film_atoms_near_the_least": 1, "near_means_within_angstrom": 0.35}}, "in_the_top_angstrom_of_a_cell_of_the_bare_face": "2 N, 2 O and 2 Si", "area_angstrom2": 85.9, "film_principal_strains": [0.0336, -0.0117], "angle_as_laid_between_film_shortest_in_plane_bond_and_face_shortest_repeat_degrees": 0.0, "k_mesh": [5, 2, 1], "electron_barrier_with_HSE06_edges_eV": 4.12, "ceramic_HSE06_gap_on_its_mesh_eV": 6.68, "barrier_range_over_the_middle_atoms_eV": 0.32, "barrier_definition": "The bulk's HSE06 conduction edge, lined up on the electrostatic potential at the slab's middle atoms, less the slab's r²SCAN+rVV10 Fermi level. The range is the span of those atoms' line-ups. That span is between single sites of a thin, relaxed slab, and isn't the mean's error. In 173 test designs the innermost atoms alone moved the mean by at most about 0.25 eV.", "bulk_HSE06_and_r2SCAN_edges_seconds_on_16_CPUs": 11, "crystals": ["Si₂N₂O is indexed in Cmc21, with a = 8.867 Å, b = 5.481 Å, c = 4.845 Å, as DFT relaxed it. It started from the Crystallography Open Database's entry 2000185, which PET-MAD relaxed first."], "structure_relaxed_by_PET_MAD": {"cell_angstrom": [[0.0, 4.845, 0.0], [-17.734, 0.0, 0.0], [0.0, 0.0, 24.714]], "elements": ["N", "N", "N", "N", "Si", "Si", "Si", "Si", "O", "O", "O", "O", "Si", "Si", "Si", "Si", "N", "N", "N", "N", "N", "N", "N", "N", "Si", "Si", "Si", "Si", "O", "O", "O", "O", "Si", "Si", "Si", "Si", "N", "N", "N", "N", "N", "N", "N", "N", "Si", "Si", "Si", "Si", "O", "O", "O", "O", "Si", "Si", "Si", "Si", "N", "N", "N", "N", "Ni", "Ni", "Ni", "Ni", "Ni", "Ni", "Ni", "Ni", "Ni", "Ni", "Ni", "Ni", "Ni", "Ni", "Ni", "Ni", "Ni", "Ni", "Ni", "Ni", "Ni", "Ni", "Ni", "Ni", "Ni", "Ni", "Ni", "Ni", "Ni", "Ni", "Ni", "Ni", "Ni", "Ni", "Ni", "Ni", "Ni", "Ni", "Ni", "Ni", "Ni", "Ni", "Ni", "Ni", "Ni", "Ni", "Ni", "Ni", "Ni", "Ni", "Ni", "Ni", "Ni", "Ni", "Ni", "Ni"], "positions_angstrom": [[-6.323, 4.122, 5.5], [-15.19, 4.122, 5.5], [-2.544, 4.122, 5.5], [-11.411, 4.122, 5.5], [-5.902, 2.63, 5.893], [-14.768, 2.63, 5.893], [-2.966, 2.63, 5.892], [-11.832, 2.63, 5.892], [-4.434, 2.021, 5.568], [-13.3, 2.021, 5.568], [-0.0, 4.723, 6.425], [-8.867, 4.723, 6.425], [-7.265, 4.827, 6.689], [-16.132, 4.827, 6.689], [-1.602, 4.827, 6.689], [-10.469, 4.827, 6.689], [-6.849, 1.662, 6.904], [-15.716, 1.662, 6.904], [-2.018, 1.662, 6.904], [-10.885, 1.662, 6.904], [-1.917, 4.1, 8.267], [-10.784, 4.1, 8.267], [-6.95, 4.1, 8.267], [-15.817, 4.1, 8.267], [-1.562, 2.424, 8.415], [-10.429, 2.424, 8.415], [-7.304, 2.424, 8.415], [-16.171, 2.424, 8.415], [0.0, 2.158, 8.77], [-8.867, 2.158, 8.77], [-4.427, 4.595, 9.17], [-13.308, 4.595, 9.166], [-2.849, 0.003, 9.502], [-11.729, -0.01, 9.503], [-6.006, -0.012, 9.505], [-14.884, 0.003, 9.502], [-2.477, 1.672, 9.643], [-11.372, 1.667, 9.663], [-6.363, 1.666, 9.663], [-15.256, 1.672, 9.642], [-6.353, 4.061, 11.024], [-15.261, 4.102, 11.016], [-2.472, 4.102, 11.016], [-11.382, 4.063, 11.022], [-5.926, 2.414, 11.171], [-14.98, 2.423, 11.172], [-2.755, 2.423, 11.172], [-11.809, 2.416, 11.171], [-4.338, 2.158, 11.456], [-13.397, 2.157, 11.456], [-0.0, 4.396, 11.968], [-8.868, 4.987, 11.469], [-7.372, 0.027, 12.182], [-16.154, -0.013, 12.301], [-1.578, -0.014, 12.304], [-10.363, 0.032, 12.179], [-6.63, 1.582, 12.503], [-15.989, 1.697, 12.365], [-1.746, 1.695, 12.366], [-11.104, 1.586, 12.502], [-25.369, 4.147, 14.206], [-22.822, 4.12, 14.144], [-20.273, 4.14, 14.183], [-17.734, 4.203, 14.066], [-15.198, 4.142, 14.182], [-12.649, 4.121, 14.144], [-27.839, 4.147, 14.205], [-25.402, 6.643, 14.064], [-22.936, 6.524, 13.934], [-20.352, 6.575, 14.06], [-17.736, 6.711, 13.728], [-15.118, 6.577, 14.058], [-12.536, 6.525, 13.937], [-27.802, 6.643, 14.064], [-26.605, 5.384, 15.823], [-24.069, 5.364, 15.79], [-21.572, 5.361, 15.764], [-18.982, 5.383, 15.762], [-16.491, 5.384, 15.762], [-13.903, 5.363, 15.764], [-11.405, 5.364, 15.79], [-26.604, 2.911, 15.833], [-24.06, 2.919, 15.8], [-21.576, 2.897, 15.76], [-18.975, 2.918, 15.752], [-16.499, 2.919, 15.752], [-13.898, 2.898, 15.76], [-11.413, 2.919, 15.8], [-25.338, 4.14, 17.481], [-22.804, 4.14, 17.481], [-20.271, 4.14, 17.481], [-17.738, 4.14, 17.481], [-15.204, 4.14, 17.481], [-12.671, 4.14, 17.481], [-27.871, 4.14, 17.481], [-25.338, 6.562, 17.481], [-22.804, 6.562, 17.481], [-20.271, 6.562, 17.481], [-17.738, 6.562, 17.481], [-15.204, 6.562, 17.481], [-12.671, 6.562, 17.481], [-27.871, 6.562, 17.481], [-26.604, 5.351, 19.214], [-24.071, 5.351, 19.214], [-21.538, 5.351, 19.214], [-19.004, 5.351, 19.214], [-16.471, 5.351, 19.214], [-13.938, 5.351, 19.214], [-11.404, 5.351, 19.214], [-26.604, 2.928, 19.214], [-24.071, 2.928, 19.214], [-21.538, 2.928, 19.214], [-19.004, 2.928, 19.214], [-16.471, 2.928, 19.214], [-13.938, 2.928, 19.214], [-11.404, 2.928, 19.214]]}, "structure_relaxed_by_DFT": {"cell_angstrom": [[0.0, 4.845, 0.0], [-17.734, 0.0, 0.0], [0.0, 0.0, 24.714]], "elements": ["N", "N", "N", "N", "Si", "Si", "Si", "Si", "O", "O", "O", "O", "Si", "Si", "Si", "Si", "N", "N", "N", "N", "N", "N", "N", "N", "Si", "Si", "Si", "Si", "O", "O", "O", "O", "Si", "Si", "Si", "Si", "N", "N", "N", "N", "N", "N", "N", "N", "Si", "Si", "Si", "Si", "O", "O", "O", "O", "Si", "Si", "Si", "Si", "N", "N", "N", "N", "Ni", "Ni", "Ni", "Ni", "Ni", "Ni", "Ni", "Ni", "Ni", "Ni", "Ni", "Ni", "Ni", "Ni", "Ni", "Ni", "Ni", "Ni", "Ni", "Ni", "Ni", "Ni", "Ni", "Ni", "Ni", "Ni", "Ni", "Ni", "Ni", "Ni", "Ni", "Ni", "Ni", "Ni", "Ni", "Ni", "Ni", "Ni", "Ni", "Ni", "Ni", "Ni", "Ni", "Ni", "Ni", "Ni", "Ni", "Ni", "Ni", "Ni", "Ni", "Ni", "Ni", "Ni", "Ni", "Ni"], "positions_angstrom": [[-6.323, 4.122, 5.5], [-15.19, 4.122, 5.5], [-2.544, 4.122, 5.5], [-11.411, 4.122, 5.5], [-5.902, 2.63, 5.893], [-14.768, 2.63, 5.893], [-2.966, 2.63, 5.892], [-11.832, 2.63, 5.892], [-4.434, 2.021, 5.568], [-13.3, 2.021, 5.568], [-0.0, 4.723, 6.425], [-8.867, 4.723, 6.425], [-7.265, 4.827, 6.689], [-16.132, 4.827, 6.689], [-1.602, 4.827, 6.689], [-10.469, 4.827, 6.689], [-6.849, 1.662, 6.904], [-15.716, 1.662, 6.904], [-2.018, 1.662, 6.904], [-10.885, 1.662, 6.904], [-1.917, 4.1, 8.267], [-10.784, 4.1, 8.267], [-6.95, 4.1, 8.267], [-15.817, 4.1, 8.267], [-1.562, 2.424, 8.415], [-10.429, 2.424, 8.415], [-7.304, 2.424, 8.415], [-16.171, 2.424, 8.415], [0.0, 2.158, 8.77], [-8.867, 2.158, 8.77], [-4.427, 4.578, 9.15], [-13.307, 4.578, 9.15], [-2.856, 0.0, 9.492], [-11.734, -0.014, 9.5], [-6.0, -0.014, 9.5], [-14.878, 0.0, 9.492], [-2.502, 1.674, 9.628], [-11.389, 1.669, 9.652], [-6.344, 1.669, 9.652], [-15.232, 1.674, 9.628], [-6.337, 4.064, 11.021], [-15.262, 4.098, 11.001], [-2.471, 4.098, 11.001], [-11.396, 4.064, 11.021], [-5.928, 2.414, 11.165], [-14.978, 2.42, 11.162], [-2.755, 2.419, 11.162], [-11.805, 2.414, 11.165], [-4.337, 2.149, 11.507], [-13.396, 2.148, 11.508], [0.0, 4.408, 12.032], [-8.867, 4.981, 11.464], [-7.369, 0.03, 12.176], [-16.125, -0.009, 12.3], [-1.608, -0.009, 12.298], [-10.364, 0.03, 12.176], [-6.655, 1.592, 12.474], [-16.004, 1.699, 12.333], [-1.729, 1.699, 12.332], [-11.079, 1.592, 12.475], [-25.369, 4.131, 14.227], [-22.829, 4.126, 14.144], [-20.255, 4.141, 14.218], [-17.732, 4.22, 14.088], [-15.21, 4.14, 14.218], [-12.637, 4.126, 14.144], [-27.83, 4.131, 14.227], [-25.421, 6.628, 14.059], [-22.917, 6.532, 13.897], [-20.318, 6.569, 14.08], [-17.73, 6.741, 13.69], [-15.146, 6.568, 14.08], [-12.549, 6.532, 13.897], [-27.778, 6.627, 14.059], [-26.6, 5.38, 15.83], [-24.048, 5.366, 15.776], [-21.57, 5.365, 15.773], [-18.976, 5.386, 15.792], [-16.49, 5.386, 15.793], [-13.895, 5.365, 15.773], [-11.417, 5.365, 15.776], [-26.6, 2.912, 15.857], [-24.047, 2.914, 15.795], [-21.576, 2.904, 15.769], [-18.959, 2.923, 15.775], [-16.506, 2.923, 15.776], [-13.89, 2.903, 15.77], [-11.418, 2.914, 15.795], [-25.333, 4.143, 17.516], [-22.8, 4.143, 17.516], [-20.266, 4.143, 17.516], [-17.733, 4.143, 17.516], [-15.199, 4.143, 17.516], [-12.666, 4.143, 17.516], [-27.866, 4.143, 17.516], [-25.333, 6.566, 17.516], [-22.8, 6.566, 17.516], [-20.266, 6.566, 17.516], [-17.733, 6.566, 17.516], [-15.199, 6.566, 17.516], [-12.666, 6.566, 17.516], [-27.866, 6.566, 17.516], [-26.6, 5.354, 19.249], [-24.066, 5.354, 19.249], [-21.533, 5.354, 19.249], [-19.0, 5.354, 19.249], [-16.466, 5.354, 19.249], [-13.933, 5.354, 19.249], [-11.399, 5.354, 19.249], [-26.6, 2.932, 19.249], [-24.066, 2.932, 19.249], [-21.533, 2.932, 19.249], [-19.0, 2.932, 19.249], [-16.466, 2.932, 19.249], [-13.933, 2.932, 19.249], [-11.399, 2.932, 19.249]]}, "run_times": ["search of a film's placings with PET-MAD (116 atoms): 124 s on 16 vCPUs (AMD EPYC).", "r²SCAN+rVV10 relaxation of a slab (116 atoms): 629 s on 60 vCPUs (Intel Xeon).", "r²SCAN+rVV10 relaxation of a slab, 4 runs (56 to 60 atoms): 45 to 2,157 s each on 16 vCPUs (AMD EPYC, Intel Xeon).", "r²SCAN+rVV10 levels of a slab (116 atoms): 203 s on 60 vCPUs (AMD EPYC)."]}